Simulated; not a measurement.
{"formula": "LaYCuSi3", "space_group": "Fmmm", "property": "electric field gradients and quadrupole couplings", "method": {"name": "r²SCAN", "program": "dft", "known_error": "In our tests on 74 crystals, 83 quadrupole couplings of various elements lay typically 10% from the measured ones, and within 25% four times in five, though small ones can be far off."}, "notes": ["The gradients are for atoms at rest. Vzz is the tensor's principal value of largest size. A coupling is the size of eQVzz/h, for the isotope's tabulated quadrupole moment Q (Stone, IAEA, INDC(NDS)-0833, 2021). A site's number counts its element's sites in the structure's order."], "caution": "Some of these results are doubtful; see the notes after them.", "structure": {"cell": {"a": 8.073, "b": 8.531, "c": 14.015}, "sites": [["La", "8f", 0.25, 0.25, 0.25], ["Y", "8h", 0, 0.2428, 0], ["Cu", "8i", 0, 0, 0.3349], ["Si", "8i", 0, 0, 0.1664], ["Si", "16n", 0.2433, 0, 0.417]], "relaxed_in": "r²SCAN", "starting_structure": "a calculated one from the Open Quantum Materials Database"}, "values": {"sites": {"La": {"Vzz_1e21_V_per_m2": -2.76, "asymmetry": 0.27, "isotope": "139La", "quadrupole_coupling_size_MHz": 13.7, "highest_NQR_line_MHz": 2.92}, "Y": {"Vzz_1e21_V_per_m2": -3.18, "asymmetry": 0.02}, "Cu": {"Vzz_1e21_V_per_m2": 0.81, "asymmetry": 0.56, "Vzz_axis": "along b", "isotope": "63Cu", "quadrupole_coupling_size_MHz": 4.33, "highest_NQR_line_MHz": 2.27}, "Si1": {"Vzz_1e21_V_per_m2": 2.3, "asymmetry": 0.79}, "Si2": {"Vzz_1e21_V_per_m2": 1.94, "asymmetry": 0.24}}}, "ground_state": {"method": "r²SCAN", "program": "dft", "energy_above_hull_meV_per_atom": 25, "magnetic_order": "none"}, "notes_on_the_results": {"notes": ["By Löwdin's projections, Cu's d orbitals hold 9.68 electrons, and dxy + dx²−y² − (dxz + dyz)/2 − dz² is −0.07, with z along the axis of Vzz. These counts move charge from anions to cations, so they compare only between sites with like neighbours, and to about 0.03 electron. A positive imbalance makes Vzz more positive, but uneven p orbitals, which aren't counted, often outweigh it.", "At La, Y, Si1 and Si2, a coarser mesh of k-points may change the gradient by up to a quarter, or by 0.04 × 10²¹ V/m² where it is small.", "The remaining notes are on the crystal's structure and ground state.", "Another structure of this formula, one from OQMD in space group Fmmm too but with its atoms arranged differently, lies 16 meV per atom below the crystal."]}, "run_times": {"this_property": ["r²SCAN single point with electric field gradients (12 atoms, 864 k-points): 16 s on 16 vCPUs (AMD EPYC).", "r²SCAN single point with electric field gradients (12 atoms, 360 k-points): 20 s on 4 vCPUs (AMD EPYC).", "r²SCAN single point (12 atoms, 360 k-points): 28 s on 4 vCPUs (AMD EPYC).", "Together these used 7.5 vCPU-minutes."]}}